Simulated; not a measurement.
{"formula": "C7H4O2ClF", "space_group": "P-1", "property": "spin–orbit splittings at the band edges", "method": {"name": "r²SCAN with spin–orbit coupling", "program": "dft", "known_error": "In our tests on 11 semiconductors with no atom heavier than tellurium, r²SCAN's split-off energies were typically 5% under the measured ones (in Carrier and Wei, arXiv:cond-mat/0403409), while its gaps are usually too narrow, and its spin splittings have had only one test against measurement (Sakano et al., arXiv:1205.3005)."}, "notes": ["The bands, and so the gap, were made self-consistent with spin–orbit coupling, with no atom moved.", "The crystal has an inversion, which with time reversal keeps every level twofold, so no band's spins are split.", "Coordinates of k are in the reciprocal axes of the conventional cell.", "The remaining notes are on the crystal's structure and ground state.", "In a crystal of molecules, the gap in r²SCAN+rVV10 was typically 35 to 45% narrower than by G₀W₀ in our tests."], "structure": {"cell": {"a": 3.646, "b": 7.672, "c": 11.869, "alpha": 77.06, "beta": 86.29, "gamma": 77.33}, "sites": [["C", "2i", 0.0058, 0.0685, 0.2301], ["C", "2i", 0.0338, 0.3009, 0.7023], ["C", "2i", 0.1245, 0.7629, 0.1891], ["C", "2i", 0.1402, 0.0027, 0.6633], ["C", "2i", 0.1389, 0.9489, 0.1581], ["C", "2i", 0.1625, 0.1842, 0.6276], ["C", "2i", 0.2793, 0.6454, 0.107], ["H", "2i", 0.0162, 0.2121, 0.2056], ["H", "2i", 0.2821, 0.2335, 0.5439], ["H", "2i", 0.2591, 0, 0.0748], ["H", "2i", 0.4347, 0.3618, 0.0338], ["O", "2i", 0.2453, 0.4859, 0.1188], ["O", "2i", 0.4605, 0.727, 0.018], ["Cl", "2i", 0.0866, 0.5233, 0.6534], ["F", "2i", 0.2707, 0.8909, 0.5907]], "relaxed_in": "r²SCAN+rVV10", "starting_structure": "a measured one from the Crystallography Open Database"}, "values": {"r²SCAN_gap_without_the_coupling_eV": 3.54, "r²SCAN_gap_with_the_coupling_eV": 3.54, "valence_top_at": "zone-boundary point k = (0, 0.5, 0.5)", "conduction_bottom_at": "zone-boundary point k = (0.5, 0, 0.5)", "valence_spin_splitting_meV": 0, "valence_spin_splitting_coefficient_α_eV_Å": 0, "conduction_spin_splitting_meV": 0, "conduction_spin_splitting_coefficient_α_eV_Å": 0}, "ground_state": {"method": "r²SCAN+rVV10", "program": "dft", "energy_above_hull_meV_per_atom": 231, "magnetic_order": "none"}, "notes_on_the_results": {"notes": ["Without the coupling, neither edge is a threefold level that lies clear of the other bands, so no split-off energy is given."]}, "run_times": {"this_property": ["r²SCAN single point, 2 runs (30 atoms): 5 s (36 k-points) and 14 s (150 k-points) on 16 vCPUs (AMD EPYC).", "r²SCAN single point with band energies, 3 runs (30 atoms, 36 k-points): from 7 s (bands at 29 k-points) to 12 s (bands at 149 k-points) on 16 vCPUs (AMD EPYC), summing to 26 s.", "r²SCAN+SOC single point with band energies (30 atoms, 36 k-points, with a search for the band edges over many further k-points): 20 s on 16 vCPUs (AMD EPYC).", "Together these used 17 vCPU-minutes."]}}